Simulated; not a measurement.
{"formula": "Cs3Nb2AsSe11", "space_group": "Cc", "property": "spin–orbit splittings at the band edges", "method": {"name": "r²SCAN with spin–orbit coupling", "program": "dft", "known_error": "In our tests on 11 semiconductors with no atom heavier than tellurium, r²SCAN's split-off energies were typically 5% under the measured ones (in Carrier and Wei, arXiv:cond-mat/0403409), while its gaps are usually too narrow, and its spin splittings have had only one test against measurement (Sakano et al., arXiv:1205.3005)."}, "notes": ["The bands, and so the gap, were made self-consistent with spin–orbit coupling, with no atom moved.", "Coordinates of k are in the reciprocal axes of the conventional cell.", "The remaining notes are on the crystal's structure and ground state.", "The gap in r²SCAN+rVV10 is typically 20 to 30% too narrow, by our tests."], "values": {"r²SCAN_gap_without_the_coupling_eV": 1.43, "r²SCAN_gap_with_the_coupling_eV": 1.41, "valence_top_at": "Γ", "conduction_bottom_at": "near k = (0.87, 0, −0.52)", "valence_spin_splitting_meV": 0, "valence_spin_splitting_coefficient_α_eV_Å": "under 0.05", "conduction_spin_splitting_meV": 2}, "structure": {"cell": {"a": 15.275, "b": 13.748, "c": 10.223, "beta": 98.51}, "sites": [["Cs", "4a", 0, 0.0682, 0], ["Cs", "4a", 0.1064, 0.4217, 0.7595], ["Cs", "4a", 0.2501, 0.0761, 0.6695], ["Nb", "4a", 0.1967, 0.2325, 0.2742], ["Nb", "4a", 0.3784, 0.2998, 0.0877], ["As", "4a", 0.4628, 0.1658, 0.8279], ["Se", "4a", 0.0268, 0.1659, 0.6712], ["Se", "4a", 0.0874, 0.31, 0.0856], ["Se", "4a", 0.1132, 0.3379, 0.4324], ["Se", "4a", 0.1305, 0.0868, 0.3299], ["Se", "4a", 0.2024, 0.2122, 0.0195], ["Se", "4a", 0.2929, 0.4608, 0.029], ["Se", "4a", 0.3005, 0.4055, 0.2478], ["Se", "4a", 0.3229, 0.2586, 0.4736], ["Se", "4a", 0.3638, 0.1716, 0.2918], ["Se", "4a", 0.3907, 0.1115, 0.013], ["Se", "4a", 0.3954, 0.3221, 0.8352]], "relaxed_in": "r²SCAN+rVV10", "starting_structure": "a measured one from the Crystallography Open Database"}, "ground_state": {"method": "r²SCAN+rVV10", "program": "dft", "energy_above_hull_meV_per_atom": 0, "magnetic_order": "none"}, "notes_on_the_results": {"notes": ["Without the coupling, neither edge is a threefold level that lies clear of the other bands, so no split-off energy is given.", "Spins at the valence edge: the band's two branches lie within 1 meV of each other. Near Γ they have no splitting that is linear in k, or one with a coefficient under 0.05 eV Å. The fit gives about 0.036, which is too small to be resolved here.", "Spins at the conduction edge: the band's two branches lie 2.4 meV apart. The edge lies 0.055 Å⁻¹ from the zone-boundary point k = (1, 0, −0.5), where time reversal makes them meet, and 5.3 meV lower than the band there. That is more than the splitting, so the edge has been moved by something else, and no linear coefficient describes it."]}, "run_times": {"this_property": ["r²SCAN single point (34 atoms, 12 k-points): 27 s on 4 vCPUs (AMD EPYC).", "r²SCAN single point (34 atoms, 48 k-points): 45 s on 16 vCPUs (Intel Xeon).", "r²SCAN single point with band energies, 3 runs (34 atoms, 12 k-points): from 28 s (bands at 15 k-points) to 63 s (bands at 49 k-points) on 16 vCPUs, summing to 2.5 min.", "r²SCAN+SOC single point with band energies (34 atoms, 12 k-points, with a search for the band edges over many further k-points): 10 min on 16 vCPUs (AMD EPYC).", "Together these used 3.5 vCPU-hours."]}}